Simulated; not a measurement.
{"formula": "MgSnO3", "space_group": "I4/mcm", "property": "Seebeck coefficient against doping and temperature", "of": {"carriers": "electrons"}, "method": {"name": "Boltzmann equation at a constant relaxation time, on r²SCAN's bands with spin–orbit coupling", "program": "The DFT code and BoltzTraP2 26.3.1", "known_error": "In our only tests with gaps over 1 eV in r²SCAN, on three oxides and TiCoSb, whose gaps reach 2.2 eV, it fell short of all 14 measured coefficients, typically by a third."}, "notes": ["BoltzTraP2 interpolated the bands from 231 k-points that symmetry leaves distinct, and misses further points near the edges by about 2 meV.", "Each mass is that of one parabolic band with as many electrons and the same conductivity or Seebeck coefficient.", "The values without an axis are for grains of all orientations side by side.", "While one sign of carrier conducts, the coefficient depends on how the relaxation time changes with energy, and not on its length. The second set of values has scattering in proportion to the density of states, which in doped crystals missed measurements by more, nearly always falling short, and sometimes had the wrong sign.", "The highest power factor is sought among the dopings of 10¹⁷ to 10²¹ per cm³ that give the coefficient the carriers' own sign, and leave the Fermi level within 0.5 eV of the gap.", "Doping only moves the Fermi level in the static crystal's bands, which is crude at 10²¹ per cm³. Phonon drag and polarons are left out, and whether the crystal can be so doped or so heated isn't calculated.", "The remaining notes are on the crystal's structure and ground state.", "The gap of an oxide of Zn, Cd, In or tetravalent Sn in r²SCAN is often half the real one."], "caution": "Some of these results are doubtful; see the notes after them.", "values": {"net_doping_per_cm3": [1e+18, 1e+19, 1e+20, 1e+21], "seebeck_coefficient_microvolt_per_K": {"300 K": [-322, -142, -38, null], "600 K": [-412, -221, -74, null], "900 K": [-466, -272, -106, null]}, "seebeck_coefficient_with_scattering_by_density_of_states_microvolt_per_K": {"300 K": [-273, -105, -21, null], "600 K": [-362, -175, -44, null], "900 K": [-414, -222, -67, null]}, "seebeck_coefficient_by_axis_microvolt_per_K": {"a": {"300 K": [-321, -142, -38, null], "600 K": [-411, -220, -74, null], "900 K": [-465, -270, -105, null]}, "c": {"300 K": [-322, -143, -39, null], "600 K": [-413, -222, -76, null], "900 K": [-468, -274, -109, null]}}, "conductivity_over_relaxation_time_1e18_per_ohm_m_s": {"300 K": [0.11, 1.0, 9.3, null], "600 K": [0.1, 1.0, 9.2, null], "900 K": [0.098, 0.97, 9.1, null]}, "conductivity_over_relaxation_time_by_axis_1e18_per_ohm_m_s": {"a": {"300 K": [0.11, 1.1, 9.4, null], "600 K": [0.1, 1.0, 9.3, null], "900 K": [0.1, 0.99, 9.1, null]}, "c": {"300 K": [0.1, 0.99, 9.2, null], "600 K": [0.098, 0.97, 9.1, null], "900 K": [0.095, 0.95, 9.0, null]}}, "fermi_level_above_the_conduction_band_bottom_eV": {"300 K": [-0.03, 0.05, 0.28, null], "600 K": [-0.12, 0.02, 0.27, null], "900 K": [-0.22, -0.03, 0.26, null]}, "conductivity_mass_in_electron_masses": {"300 K": [0.27, 0.27, 0.3, null], "600 K": [0.28, 0.28, 0.31, null], "900 K": [0.29, 0.29, 0.31, null]}, "seebeck_mass_in_electron_masses": {"300 K": [0.26, 0.26, 0.27, null], "600 K": [0.26, 0.27, 0.28, null], "900 K": [0.27, 0.27, 0.28, null]}, "highest_power_factor_over_relaxation_time_1e10_W_per_m_K2_s": {"300 K": 2.1, "600 K": 5.8, "900 K": 11}, "doping_at_that_power_factor_per_cm3": {"300 K": 1e+19, "600 K": 3e+19, "900 K": 6e+19}, "seebeck_coefficient_at_that_power_factor_microvolt_per_K": {"300 K": -135, "600 K": -135, "900 K": -134}, "gap_of_these_bands_eV": 2.42}, "structure": {"cell": {"a": 5.491, "c": 7.815}, "sites": [["Mg", "4b", 0, 0.5, 0.25], ["Sn", "4c", 0, 0, 0], ["O", "4a", 0, 0, 0.25], ["O", "8h", 0.1615, 0.6615, 0]], "relaxed_in": "r²SCAN", "starting_structure": "a guess, made by putting other elements into another crystal's structure, and relaxing or resizing it with learned potentials"}, "ground_state": {"method": "r²SCAN", "program": "dft", "energy_above_hull_meV_per_atom": 369, "magnetic_order": "none"}, "notes_on_the_results": {"notes": ["The bands have a gap of 2.42 eV, against a gap of 2.42 eV without spin–orbit coupling.", "Within 0.3 eV of their bottom, the conduction bands have minima at Γ (one valley).", "A null Seebeck coefficient at one doping is where the Fermi level would lie over 0.5 eV beyond the gap, which wasn't calculated.", "The remaining notes are on the crystal's structure and ground state.", "Another structure of this formula, one from the Materials Project in space group R-3, lies 360 meV per atom below the crystal."]}, "run_times": {"this_property": ["r²SCAN+SOC single point with band energies, 3 runs (10 atoms, 75 k-points): from 7 s (bands at 40 k-points) to 16 s (bands at 183 k-points) on 16 vCPUs (AMD EPYC), summing to 31 s.", "BoltzTraP2, band interpolation and Boltzmann transport (10 atoms, 7 bands, 231 irreducible k-points): 6 s on 4 vCPUs (Intel Xeon).", "BoltzTraP2, band interpolation and search for valleys (10 atoms, 7 bands, 231 irreducible k-points): 3 s on 4 vCPUs (Intel Xeon).", "Together these used 8.9 vCPU-minutes."]}}